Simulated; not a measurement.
{"formula": "BaGdCuSe3", "space_group": "Cmcm", "property": "electronic permittivity and Born charges", "method": {"name": "HSE06 perturbation theory, with the ions held, on the structure from r²SCAN+rVV10, in its magnetic order and averaged over that order's domains", "program": "dft", "known_error": "In our tests of HSE06 on 15 magnetic insulators, beside four in which it gave no value or didn't finish, the electronic permittivity was typically 6% from the measured one, and no crystal's mean error was much over 10%, except in two compounds of Eu, whose values were 20 and 51% too high."}, "notes": ["The indices and the reflectance, at normal incidence, hold well below the gap and above the vibrations, and the polarisability is by Clausius and Mossotti's relation. A single permittivity is a mean over directions, and the single index and the reflectance follow from the mean electronic permittivity. The principal indices are listed lowest first, and the birefringence is their spread.", "Tensors have x along a and y in the plane of a and b, and a Born tensor is that of the atom at its site's listed position, with a row for each direction of the field. An element's sites are numbered in the structure's order.", "The structure's stability wasn't tested in HSE06.", "The remaining notes are on the crystal's structure and ground state.", "The gap in r²SCAN+rVV10 is typically 20 to 30% too narrow, by our tests.", "r²SCAN+rVV10 can choose the wrong magnetic order, or give one to a crystal that really has none."], "caution": "Some of these results are doubtful; see the notes after them.", "values": {"electronic_permittivity": 6.43, "refractive_index": 2.54, "principal_refractive_indices": [2.436, 2.584, 2.586], "birefringence": 0.15, "reflectance_below_the_gap": 0.189, "electronic_polarisability_Å3_per_formula_unit": 23.8, "electronic_permittivity_tensor": [[6.69, 0, 0], [0, 5.93, 0], [0, 0, 6.68]], "born_charges_e": [{"site": "Ba", "mean": 2.93, "tensor": [[2.63, 0, 0], [0, 3.55, 0], [0, 0, 2.59]]}, {"site": "Gd", "mean": 3.79, "tensor": [[4.39, 0, 0], [0, 2.44, 0.23], [0, 0.35, 4.56]]}, {"site": "Cu", "mean": 0.52, "tensor": [[0.63, 0, 0], [0, 0.44, 0], [0, 0, 0.5]]}, {"site": "Se1", "mean": -2.4, "tensor": [[-2.07, 0, 0], [0, -1.96, 0], [0, 0, -3.18]]}, {"site": "Se2", "mean": -2.42, "tensor": [[-2.79, 0, 0], [0, -2.24, 0.26], [0, 0.4, -2.24]]}]}, "structure": {"cell": {"a": 4.17, "b": 13.912, "c": 10.673}, "sites": [["Ba", "4c", 0, 0.2541, 0.25], ["Gd", "4a", 0, 0, 0], ["Cu", "4c", 0, 0.5328, 0.25], ["Se", "4c", 0, 0.9319, 0.25], ["Se", "8f", 0, 0.3641, 0.5638]], "relaxed_in": "r²SCAN+rVV10", "starting_structure": "a measured one from the Crystallography Open Database"}, "ground_state": {"method": "r²SCAN+rVV10", "program": "dft", "energy_above_hull_meV_per_atom": 0, "magnetic_order": "antiferromagnetic"}, "notes_on_the_results": {"notes": ["Those differ slightly, which adds to the error of any difference between the runs, and can by itself fail a check.", "The field's first k-mesh was too coarse, so HSE06's response is from a finer one.", "Where the gap without exact exchange is narrow or closed, as it is here, HSE06's electronic permittivity can be far off."]}, "run_times": {"this_property": ["HSE06 single point (24 atoms, 12 k-points, spin-polarised): 97 s on 16 vCPUs (AMD EPYC).", "HSE06 DFPT permittivity and Born charges with their ground state (24 atoms, 12 k-points, spin-polarised): 71 min on 32 vCPUs (AMD EPYC).", "PBEsol single point (24 atoms, 20 k-points, spin-polarised): 33 s on 4 vCPUs (AMD EPYC).", "PBEsol single point (24 atoms, 60 k-points, spin-polarised): 27 s on 16 vCPUs (AMD EPYC).", "PBEsol single point with band energies, 2 runs (24 atoms, 60 k-points, spin-polarised): 44 s (bands at 20 k-points) and 67 s (bands at 69 k-points) on 16 vCPUs (AMD EPYC).", "HSE06 DFPT permittivity and Born charges with their ground state (24 atoms, 60 k-points, further k-points of its own for the field's response, spin-polarised): 2.6 h on 32 vCPUs (Intel Xeon).", "Together these used 122 vCPU-hours."]}}